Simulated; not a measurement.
{"formula": "Zn4SeS3", "space_group": "P-43m", "property": "core-level shift in X-ray photoemission", "of": {"line": "Zn 2p", "reference": "zinc, in space group 194"}, "method": {"name": "r²SCAN without spin–orbit coupling, with a core electron taken out of one atom in a supercell of 32 atoms, and the valence electrons relaxed (ΔSCF). Our own script subtracts the reference crystal's result", "program": "VASP 6.6.1, with our DFT code and pydefect 0.10.1 for a charged supercell's images", "known_error": "In our tests on 31 lines of mostly covalent crystals with a gap and no oxygen or halogen, it missed the measured shifts by 0.3 eV on average, usually too high, and by about 0.9 in diamond, AlN and ZnS, while in ionic oxides most shifts were about 1 eV too high."}, "notes": ["The hole leaves the supercell charged. The screening part includes a correction of +0.42 eV for its periodic images, with the electrons' permittivity of 5.7 that our DFT code gives in r²SCAN.", "Counted from the valence band's top, as the known error's measurements of such crystals are too, a shift tells as much of that top as of the atom's charge. Counted from the Fermi level, as most spectra are, the line would lie higher by up to that top's real distance from the conduction band. The top is r²SCAN's, whose error differs between kinds of state, so a small shift between two crystals with unlike tops may be the functional's.", "A positive shift is a higher binding energy than the reference's. The initial-state part is from the level's depth in the ground state, and the screening part is positive where the hole is screened less well than in the reference. Satellites, vibrations and surfaces are left out.", "The level's depth is from the crystal's own cell, and the screening part from two runs of the supercell with the same settings, with the hole and without. There the hole's atom is a species of its own, and the others may have softer PAW files.", "The reference was calculated at its measured structure.", "The remaining notes are on the crystal's structure and ground state.", "The gap in r²SCAN is typically 20 to 30% too narrow, by our tests."], "structure": {"cell": {"a": 5.459}, "sites": [["Zn", "4e", 0.2563, 0.2563, 0.2563], ["Se", "1a", 0, 0, 0], ["S", "3c", 0, 0.5, 0.5]], "relaxed_in": "r²SCAN", "starting_structure": "an ordered model of a disordered alloy, made by putting other elements into a structure from the Materials Project or the Crystallography Open Database and relaxing it with the learned potential PET-OMat"}, "values": {"binding_energy_from_the_valence_band_top_eV": 1021.03, "binding_energy_shift_eV": -0.77, "initial_state_part_eV": -1.97, "screening_part_eV": 1.2, "counted_from": "the valence band's top", "reference_counted_from": "the Fermi level"}, "ground_state": {"method": "r²SCAN", "program": "our DFT code", "energy_above_hull_meV_per_atom": 8, "magnetic_order": "none"}, "run_times": {"this_property": ["Our DFT code, r²SCAN DFPT permittivity and Born charges with their ground state (8 atoms, 108 k-points, 108-point k-mesh for the density and further k-points of its own for the field's response): 41 s on 4 vCPUs (AMD EPYC).", "pydefect, image-charge correction: 2 s on 4 vCPUs (AMD EPYC).", "Its runs, timed or not, include those on its reference."]}}